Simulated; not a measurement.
{"formula": "Tl8SnO6", "space_group": "R-3", "property": "electric field gradients and quadrupole couplings", "method": {"name": "r²SCAN+rVV10", "program": "dft", "known_error": "In our tests on 74 crystals, 83 quadrupole couplings of various elements lay typically 10% from the measured ones, and within 25% four times in five, though small ones can be far off."}, "notes": ["The gradients are for atoms at rest. Vzz is the tensor's principal value of largest size. A coupling is the size of eQVzz/h, for the isotope's tabulated quadrupole moment Q (Stone, IAEA, INDC(NDS)-0833, 2021). A site's number counts its element's sites in the structure's order.", "Spin–orbit coupling is left out, which can move the gradients at and beside Tl and Sn. In our tests it moved some heavy elements' by next to nothing, and Bi's in Bi₂Se₃ by over half.", "We haven't compared a gradient at Tl1 and Tl2 with measurement, so the known error doesn't cover it."], "caution": "The crystal's structure or ground state is in some doubt; see the notes after the results.", "structure": {"cell": {"a": 6.536, "c": 24.895}, "sites": [["Tl", "6c", 0, 0, 0.3322], ["Tl", "18f", 0.0078, 0.3582, 0.4419], ["Sn", "3a", 0, 0, 0], ["O", "18f", 0.0395, 0.7673, 0.0516]], "relaxed_in": "r²SCAN+rVV10", "starting_structure": "a calculated one from the Open Quantum Materials Database"}, "values": {"sites": {"Tl1": {"Vzz_1e21_V_per_m2": 4.38, "asymmetry": 0.0}, "Tl2": {"Vzz_1e21_V_per_m2": -41.5, "asymmetry": 0.64}, "Sn": {"Vzz_1e21_V_per_m2": -4.35, "asymmetry": 0.0}, "O": {"Vzz_1e21_V_per_m2": 3.18, "asymmetry": 0.65, "Vzz_axis": "at 16° to its shortest bond (to Sn)", "isotope": "17O", "quadrupole_coupling_size_MHz": 1.97, "highest_NQR_line_MHz": 0.552}}}, "ground_state": {"method": "r²SCAN+rVV10", "program": "dft", "energy_above_hull_meV_per_atom": 56, "magnetic_order": "none"}, "notes_on_the_results": {"notes": ["By Löwdin's projections, O's p orbital along the axis of Vzz holds 1.60 electrons, and the two across it 1.67 each on average. These counts move charge from anions to cations, so they compare only between sites with like neighbours, and to about 0.03 electron. In our tests an imbalance of under 0.2 electron followed the gradient poorly.", "The remaining notes are on the crystal's structure and ground state.", "At its size, the gap in r²SCAN+rVV10 is typically 20 to 40% too narrow, by our tests, and can be under half the real one."]}, "run_times": {"this_property": ["r²SCAN+rVV10 single point with electric field gradients (15 atoms, 196 k-points): 13 s on 16 vCPUs (Intel Xeon).", "r²SCAN+rVV10 single point (15 atoms, 196 k-points): 16 s on 16 vCPUs (Intel Xeon).", "Together these used 7.7 vCPU-minutes."]}}